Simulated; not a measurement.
{"formula": "CdV2O6", "space_group": "C2/m", "property": "point defect", "of": {"defect": "Cd on V's site"}, "method": {"name": "r²SCAN supercell at one k-point, searched from several starting structures in PBEsol, corrected for its size, and set against HSE06's band edges", "program": "VASP 6.6.1, with our DFT code for the band edges and the permittivity, our DFT code for the search for higher spins, and pydefect 0.10.1 for the correction"}, "notes": ["Charges from +3 to −3 were calculated, in a supercell of 72 atoms whose images lie 9.9 Å apart. There, at one mean-value k-point, away from Γ, VASP relaxed 30 defect structures with PBEsol, and then, with r²SCAN, the best at each charge that the defect held. A relaxation stops, often at its first step in the second functional, once it is predicted to gain under 4 meV more in the first or 8 meV in the second, and that gain is counted. One that runs out of steps may have up to 50 meV left. The size correction (after Kumagai and Oba) uses a static permittivity of 9 to 27 by axis.", "O₂ is taken as no richer than at 1000 K and 1 bar, and all else is at 0 K.", "The remaining notes are on the crystal's structure and ground state.", "In our tests on thirteen oxides of pentavalent V, the gap in r²SCAN was from 13% narrower than the measured one to 30% wider, and more often wider."], "caution": "Some of these results are doubtful; see the notes after them.", "values": {"host_band_gap_eV": 3.69, "stable_charges": null, "transition_levels": [{"charges": "+1/0", "above_valence_band_eV": null, "below_conduction_band_eV": null}, {"charges": "0/-1", "above_valence_band_eV": 2.03, "below_conduction_band_eV": 1.66}, {"charges": "-1/-3", "above_valence_band_eV": 2.15, "below_conduction_band_eV": 1.54}], "formation_energy_with_fermi_level_at_valence_band_top_eV": {"+1": null, "0": 5.05, "-1": 7.08, "-2": 9.38, "-3": 11.38}, "formation_energy_with_fermi_level_in_mid_gap_eV": 5.05, "growth_for_these_energies": {"favours_the_defect": "most", "chemical_potentials_from_elements_at_0_K_eV": {"Cd": -2.08, "V": -6.02}, "in_equilibrium_with": ["O₂ gas at 1000 K and 1 bar", "solid Cd₂V₂O₇ from the Materials Project"]}, "opposite_growth": {"chemical_potentials_from_elements_at_0_K_eV": {"Cd": -1.49, "V": -4.54}, "in_equilibrium_with": ["solid Cd₂V₂O₇ from the Materials Project", "solid V₆O₁₃ from the Materials Project"], "adds_to_formation_energy_eV": 0.89}, "unpaired_electrons": {"+1": 2, "0": 1, "-1": 0, "-3": 0}, "capture_of_a_carrier": {"charge_before": -3, "captures": "hole", "zero_phonon_line_eV": 2.0, "relaxation_energy_eV": null, "mean_phonon_energy_meV": null, "huang_rhys_factor": null, "classical_barrier_to_nonradiative_capture_eV": null, "emission_peak_if_radiative_eV": null, "emission_width_at_300_K_eV": null}}, "structure": {"cell": {"a": 9.403, "b": 3.538, "c": 6.979, "beta": 112.48}, "sites": [["Cd", "2a", 0, 0, 0], ["V", "4i", 0.1863, 0, 0.6398], ["O", "4i", 0.0298, 0, 0.6976], ["O", "4i", 0.3051, 0, 0.4361], ["O", "4i", 0.3338, 0, 0.8706]], "relaxed_in": "r²SCAN", "starting_structure": "a measured one from the Crystallography Open Database"}, "ground_state": {"method": "r²SCAN", "program": "our DFT code", "energy_above_hull_meV_per_atom": 0, "magnetic_order": "none"}, "notes_on_the_results": {"notes": ["Aligned by the mean electrostatic potential, HSE06's valence-band top lies 0.65 eV below r²SCAN's, and its conduction-band bottom 0.52 eV above r²SCAN's, whose gap is 2.52 eV with the supercell's settings. Unless it is said below, a deep level stays put while those edges move, so its depth changes by that edge's shift.", "The level (−1/−3) takes more than one electron at once (negative U), and there the charge −2 lies 0.15 eV higher.", "At a charge of −3, it has 4 O at 2.06 to 2.15 Å, where V had 4 O at 1.67 to 1.86 Å, and lies 0.4 Å off the site, and one O atom has moved 0.8 Å away from the defect's site. At a charge of −1, it has 5 O at 2.07 to 2.46 Å, where V had 5 O at 1.67 to 2.12 Å (of which 1 O is now 2.86 Å away), and lies 0.8 Å off the site, and one O atom has moved 1.4 Å off its site, and two O have formed a bond of 1.44 Å. At a charge of 0, with one unpaired electron and 87% of the atoms' spin on two O, it has 5 O at 2.10 to 2.40 Å, where V had 5 O at 1.67 to 2.12 Å (of which 1 O is now 2.95 Å away), and lies 0.8 Å off the site, and one O atom has moved 1.4 Å off its site, and two O have formed a bond of 1.35 Å. At a charge of +1, with two unpaired electrons and 71% of the atoms' spin on two O, it has 5 O at 2.07 to 2.35 Å, where V had 5 O at 1.67 to 2.12 Å (of which 1 O is now 2.98 Å away), and lies 0.8 Å off the site, and one O atom has moved 1.6 Å off its site, and two O have formed a bond of 1.27 Å.", "Where a closed shell's last filled and first empty orbitals lay close in energy and were at least partly localised, our DFT code relaxed it in r²SCAN both without spin and as a triplet. For the charge of +1, where they lay 0.04 eV apart, the triplet was then relaxed in VASP too, and there it lies 0.76 eV lower than the closed shell, and so takes its place. No state with opposed spins and no net moment was sought.", "At a charge of −3 the defect can capture a hole from the valence-band top, which frees 2.00 eV. The energy that the atoms then give to phonons is uncertain, since before they move the captured carrier may lie partly in a band, so it isn't given, and nor is what follows from it. Any error in HSE06's gap passes into these energies. This capture is at the level (−2/−3), 2.00 eV above the valence-band top and 1.69 eV below the conduction-band bottom. That isn't among the levels above, since the state at a charge of −2 seems to miss being stable by 0.15 eV (which isn't settled) where it comes nearest. In that state, with one unpaired electron and 81% of the atoms' spin on one O, it has 4 O at 2.08 to 2.12 Å, where V had 4 O at 1.67 to 1.86 Å, and lies 0.3 Å off the site.", "This method gives each carrier all of its band edge's move from r²SCAN to HSE06, or none of it, though a carrier may really take a part. Carriers that several atoms near the defect share are given none, which may leave the calculated state too low at a charge of +1. Carriers in a wide orbital are given all of it, which raises the calculated state by 2.6 eV at a charge of +3, and may be too much. So the energy at a charge of +3 or +1 turns on that, and isn't settled. That leaves the list of stable charges and the level (+1/0) unsettled.", "These numbers aren't settled, and are only for information. The charges that came out stable are +1, 0, −1 and −3. With the Fermi level at the valence-band top, the formation energy came out at 6.16 eV at a charge of +3 and 3.88 eV at +1. Counted from the valence-band top, the runs put the level (+1/0) at 1.17 eV.", "Each charge's spin was chosen at a k-point that splits degenerate levels, and in PBEsol unless another came close there or a triplet was run as above, so a higher one may be the true one. This Cd has no valence electron left to give once the defect's charge is −3, so at −1 the further holes are on the host's atoms. Only the nearest neighbours are listed, so longer bonds may be left out. In such a compound of V, HSE06's gap may be too wide as well as too narrow, and the levels' depths err with it. The edges' error also passes into the formation energies of charged states, and of those with a shallow or localised carrier.", "Another form of this crystal is 1 meV per atom lower, so this one may be unstable to a distortion that this supercell can't hold."], "on_the_method": {"known_error": "This sort of defect wasn't checked systematically, but donors' levels deeper than 0.1 eV were 0.4 eV from measured ones on average, and anion vacancies' 0.6 eV; formation energies were 0.5 eV off for Schottky and Frenkel pairs, nearly all in halides, and a like calculation of neutral oxygen vacancies was 0.8 eV off."}}, "run_times": {"this_property": ["Our DFT code, r²SCAN single point (9 atoms, 100 k-points): 6 s on 4 vCPUs (Intel Xeon 6975P-C).", "Our DFT code, HSE06 single point with band energies (9 atoms, 100 k-points, bands at 6 k-points): 36 s on 16 vCPUs (AMD EPYC).", "Our DFT code, r²SCAN single point with band energies (9 atoms, 225 k-points, bands at 4 k-points): 15 s on 4 vCPUs (Intel Xeon Platinum 8259CL).", "Our DFT code, r²SCAN DFPT Γ-point phonons, permittivity and Born charges with their ground state (9 atoms, 144 k-points, further k-points of its own for the field's response): 14 s on 16 vCPUs (AMD EPYC).", "pydefect, finite-size charge corrections, 36 runs: 2 to 3 s each on 4 vCPUs, summing to 80 s.", "Our DFT code, r²SCAN relaxation of a supercell's atoms, to compare its spins, 2 runs (72 atoms, 1 k-point): 4.6 min (5 steps) and 12 min (spin-polarised, 8 steps) on 4 vCPUs (Intel Xeon).", "Its runs, timed or not, include those on the perfect crystal, and any on an element, but not those behind its hull of competing phases."]}}